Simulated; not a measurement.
{"series": "Loss of I from SnIₙH₄₋ₙ as a radical, in the gas", "what_changes": "the number of I ligands, n", "about": "These values are gathered from the members' own records, and the series may have further members that aren't given here. A pair of members is compared in the methods that have both. The methods disagree on it if two put it in opposite orders, each by more than any stated margin, and it's otherwise too close to tell if one is within that margin. Signs are counted likewise. A percentage is null where the mean size is within the margin. Agreement between methods doesn't show that they're right.", "quantities": [{"quantity": "the reaction's enthalpy at 298 K, in kJ/mol", "methods_and_checks": ["Single points, in Gaussian bases, on PBE0-D3(BJ) structures, with shared vibrational and spin–orbit terms. CCSD(T) is in a triple-zeta basis, with MP2's correction to quadruple zeta. A member may never have been made. The check that follows covers only the members that are marked as within it. On 36 measured main-group bond enthalpies (nearly all to H, halogens or alkyls, and none of them to Ga or In), ωB97M-V is off by a mean of 10 kJ/mol (3.1%), and passes the marks that were set beforehand."], "members": [{"member": "SnH3I", "note": "It's within the check.", "ωB97M-V": 259.9, "PBE0-D3(BJ)": 269.9, "r²SCAN-D4": 263.2, "ωB97M(2)": 273.3, "CCSD(T)": 269.0}, {"member": "SnH2I2", "note": "It's within the check.", "ωB97M-V": 247.0, "PBE0-D3(BJ)": 256.6, "r²SCAN-D4": 249.0, "ωB97M(2)": 262.6, "CCSD(T)": 258.3}, {"member": "SnHI3", "note": "It's within the check.", "ωB97M-V": 230.1, "PBE0-D3(BJ)": 237.8, "r²SCAN-D4": 228.7, "ωB97M(2)": 247.0, "CCSD(T)": 242.1}, {"member": "SnI4", "note": "It's within the check.", "ωB97M-V": 210.1, "PBE0-D3(BJ)": 215.6, "r²SCAN-D4": 205.4, "ωB97M(2)": 227.6, "CCSD(T)": 221.4}], "agreement": {"margin": 4.0, "all methods": {"on_each_member's_sign": {"agree": 4, "disagree": 0}, "on_each_pair's_order": {"agree": 6, "disagree": 0}}, "PBE0-D3(BJ) against ωB97M-V": {"on_each_member's_sign": {"agree": 4, "disagree": 0}, "on_each_pair's_order": {"agree": 6, "disagree": 0}, "mean_difference": 8.2, "mean_absolute_difference_as_percent_of_the_mean_size": 3.5, "mean_absolute_difference_in_changes_between_members_as_percent_of_their_mean_size": 9.3}, "r²SCAN-D4 against ωB97M-V": {"on_each_member's_sign": {"agree": 4, "disagree": 0}, "on_each_pair's_order": {"agree": 6, "disagree": 0}, "mean_difference": -0.2, "mean_absolute_difference_as_percent_of_the_mean_size": 1.2, "mean_absolute_difference_in_changes_between_members_as_percent_of_their_mean_size": 16.5}, "ωB97M(2) against ωB97M-V": {"on_each_member's_sign": {"agree": 4, "disagree": 0}, "on_each_pair's_order": {"agree": 6, "disagree": 0}, "mean_difference": 15.9, "mean_absolute_difference_as_percent_of_the_mean_size": 6.7, "mean_absolute_difference_in_changes_between_members_as_percent_of_their_mean_size": 8.2}, "CCSD(T) against ωB97M-V": {"on_each_member's_sign": {"agree": 4, "disagree": 0}, "on_each_pair's_order": {"agree": 6, "disagree": 0}, "mean_difference": 10.9, "mean_absolute_difference_as_percent_of_the_mean_size": 4.6, "mean_absolute_difference_in_changes_between_members_as_percent_of_their_mean_size": 5.2}}}, {"quantity": "the length of the bond that breaks, in Å", "methods_and_checks": ["Relaxed in PBE0-D3(BJ), in the DFT code. On 33 measured gas-phase bond lengths, PBE0-D3(BJ) is off by a mean of 0.009 Å (0.5%), and passes the marks that were set beforehand."], "members": [{"member": "SnH3I", "PBE0-D3(BJ)": 2.686}, {"member": "SnH2I2", "PBE0-D3(BJ)": 2.676}, {"member": "SnHI3", "PBE0-D3(BJ)": 2.668}, {"member": "SnI4", "PBE0-D3(BJ)": 2.667}]}]}